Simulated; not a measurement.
{"formula": "NiIrO4", "space_group": "P2/c", "property": "magnetic ground state among collinear orders", "method": {"name": "r²SCAN+U (U = 2.4 eV on Ni)", "program": "dft", "known_error": "On oxides and halides with a U in our tests, it told rightly whether a magnet has a net moment or is an antiferromagnet in 158 of 184, missed measured ordered moments by 0.3 μB on average, and gave an order to 10 of 11 that really have none. Its competing phases and elements may have used any of our builds. Put on one zero, their energies agreed within 0.13 meV per atom in nine of ten, but about one magnetic run in fifty ended in another state."}, "notes": ["The moments are spins alone, and a site's is that within a sphere whose radius is about 0.4 of its atom's shortest bond. That holds only a third to three quarters of a 4d or 5d ion's spin.", "A label such as O1 counts that element's sites, in the structure's order.", "The values with spin–orbit coupling rest on a further run, with no atom moved and the spins started along c. All the others leave it out.", "The ground state's two gaps alone don't show whether spin–orbit coupling has inverted the bands.", "The magnetic orders were compared without spin–orbit coupling, which is strong on Ir, and can change which is lowest."], "caution": "Some of these results are doubtful; see the notes after them.", "structure": {"cell": {"a": 4.424, "b": 5.559, "c": 5.026, "beta": 91.23}, "sites": [["Ni", "2e", 0, 0.1499, 0.25], ["Ir", "2f", 0.5, 0.6599, 0.25], ["O", "4g", 0.2407, 0.1172, 0.5914], ["O", "4g", 0.2712, 0.3916, 0.0707]], "relaxed_in": "r²SCAN+U (U = 2.4 eV on Ni)", "starting_structure": "a calculated one from the Open Quantum Materials Database"}, "values": {"magnetic_order": "antiferromagnetic", "kind_of_order_is_decided_in_this_method": true, "net_moment_μB_per_formula_unit": 0.0, "site_moments_μB": {"Ni": [1.52, -1.52], "Ir": [0.81, -0.81], "O1": [0.3, -0.3], "O2": [0.08, -0.08]}, "with_spin_orbit": {"sizes_of_spin_moments_μB": {"Ni": 1.52, "Ir": 0.73, "O": {"from": 0.08, "to": 0.27}}}, "without_it_on_the_same_k_points": {"sizes_of_spin_moments_μB": {"Ni": 1.52, "Ir": 0.82, "O": {"from": 0.08, "to": 0.3}}}, "list_of_orders": [{"order": "the ground state's order (spins opposed in none of the Ni–Ni pairs at 3.00 Å, all of the Ir–Ir pairs at 3.05 Å, all of the Ir–Ni pairs at 3.47 Å, all at 3.52 Å, all at 3.55 Å and none at 3.59 Å)", "energy_meV_per_magnetic_atom": -6.3}, {"order": "Ir opposed to Ni (spins opposed in none of the Ni–Ni pairs at 3.00 Å, none of the Ir–Ir pairs at 3.05 Å, all of the Ir–Ni pairs at 3.47 Å, all at 3.52 Å, all at 3.55 Å and all at 3.59 Å)", "energy_meV_per_magnetic_atom": 0}, {"order": "spins opposed in half of the Ni–Ni pairs at 3.00 Å, half of the Ir–Ir pairs at 3.05 Å, half of the Ir–Ni pairs at 3.47 Å, all at 3.52 Å, half at 3.55 Å and all at 3.59 Å", "energy_meV_per_magnetic_atom": 20}, {"order": "spins opposed in all of the Ni–Ni pairs at 3.00 Å, all of the Ir–Ir pairs at 3.05 Å, half of the Ir–Ni pairs at 3.47 Å, half at 3.52 Å, half at 3.55 Å and half at 3.59 Å", "energy_meV_per_magnetic_atom": 53}]}, "ground_state": {"method": "r²SCAN+U", "program": "dft", "energy_above_hull_meV_per_atom": 39}, "notes_on_the_results": {"notes": ["By their coarse meshes of k-points, the list's energies can be several meV off.", "The crystal's relaxation began in space group P-1 with 12 atoms in the primitive cell, and ended within 0.03 Å of the higher symmetry of space group P2/c.", "The crystal lies 39 meV per atom above another structure of this formula, one from OQMD in space group Cmmm.", "Spins are parallel out to 3.02 Å, and opposed in all of the Ir–Ir pairs at 3.08 Å and in all of the Ir–Ni pairs at 3.48 Å.", "This is the lowest state found from 27 collinear starts. The list's distances and energies, per Ni or Ir atom, are from rougher runs with fewer k-points, on the structure relaxed from parallel spins. With the two compared states relaxed and with the full k-points, this state lies 13.6 meV per Ni or Ir atom below the state that parallel spins led to. Some spins of a parallel start turned over by themselves, so there is no relaxed parallel state to compare with. The list leaves out further states, from +38 up.", "The electrons with a U may settle in several states, and this is the lowest that a search found in this cell.", "The crystal has moments on Ir, which has no U, and in our tests on such compounds so narrow a gap in r²SCAN+U was typically a seventh of HSE06's."]}}